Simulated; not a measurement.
{"formula": "BaYCuS3", "space_group": "Cmcm", "property": "electronic permittivity and Born charges", "method": {"name": "HSE06 perturbation theory, with the ions held, on the structure from r²SCAN", "program": "dft", "known_error": "In our tests of HSE06 on 19 crystals without moments, the electronic permittivity was typically 2% from the measured one, and at worst 35% too low."}, "notes": ["The indices and the reflectance, at normal incidence, hold well below the gap and above the vibrations, and the polarisability is by Clausius and Mossotti's relation. A single permittivity is a mean over directions, and the single index and the reflectance follow from the mean electronic permittivity. The principal indices are listed lowest first, and the birefringence is their spread.", "Tensors have x along a and y in the plane of a and b, and a Born tensor is that of the atom at its site's listed position, with a row for each direction of the field. An element's sites are numbered in the structure's order.", "The structure's stability wasn't tested in HSE06.", "The remaining notes are on the crystal's structure and ground state.", "r²SCAN puts Cu's and Ag's filled d levels too high, so such a compound's gap is typically 0.6 to 1.1 eV too narrow, and can close."], "caution": "Some of these results are doubtful; see the notes after them.", "structure": {"cell": {"a": 4.012, "b": 13.524, "c": 10.242}, "sites": [["Ba", "4c", 0, 0.256, 0.25], ["Y", "4a", 0, 0, 0], ["Cu", "4c", 0, 0.5321, 0.25], ["S", "4c", 0, 0.9347, 0.25], ["S", "8f", 0, 0.3687, 0.5644]], "relaxed_in": "r²SCAN", "starting_structure": "a calculated one from the Materials Project"}, "values": {"electronic_permittivity": 5.63, "refractive_index": 2.37, "principal_refractive_indices": [2.285, 2.413, 2.416], "birefringence": 0.131, "reflectance_below_the_gap": 0.166, "electronic_polarisability_Å3_per_formula_unit": 20.1, "electronic_permittivity_tensor": [[5.84, 0, 0], [0, 5.22, 0], [0, 0, 5.82]], "born_charges_e": [{"site": "Ba", "mean": 2.92, "tensor": [[2.62, 0, 0], [0, 3.6, 0], [0, 0, 2.54]]}, {"site": "Y", "mean": 3.7, "tensor": [[4.25, 0, 0], [0, 2.39, 0.22], [0, 0.38, 4.45]]}, {"site": "Cu", "mean": 0.43, "tensor": [[0.54, 0, 0], [0, 0.36, 0], [0, 0, 0.38]]}, {"site": "S1", "mean": -2.32, "tensor": [[-2.06, 0, 0], [0, -1.91, 0], [0, 0, -3.0]]}, {"site": "S2", "mean": -2.36, "tensor": [[-2.68, 0, 0], [0, -2.22, 0.26], [0, 0.39, -2.19]]}]}, "ground_state": {"method": "r²SCAN", "program": "dft", "energy_above_hull_meV_per_atom": 0, "magnetic_order": "none"}, "notes_on_the_results": {"notes": ["The field's k-mesh was a little too coarse. So the response is corrected by two thirds of the change that r²SCAN shows from that mesh to a converged one, since HSE06's electronic permittivity changed by about that share in our tests. Uncorrected, its mean is 5.52.", "Where the gap without exact exchange is narrow or closed, as it is here, HSE06's electronic permittivity can be far off."]}, "run_times": {"this_property": ["HSE06 single point (12 atoms, 24 k-points): 38 s on 16 vCPUs (AMD EPYC).", "HSE06 DFPT permittivity and Born charges with their ground state (12 atoms, 24 k-points): 13 min on 16 vCPUs (AMD EPYC).", "r²SCAN DFPT permittivity and Born charges with their ground state, 2 runs (12 atoms): 50 s (24 k-points) and 2.7 min (81 k-points, 160-point k-mesh for the field's response in a reduced basis) on 16 vCPUs (Intel Xeon).", "Together these used 4.5 vCPU-hours."]}}